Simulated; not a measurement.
{"formula": "Ti4ZnSnC2", "space_group": "P-6m2", "property": "plasma frequency and Fermi velocity", "method": {"name": "r²SCAN", "program": "The DFT code and BoltzTraP2 26.3.1", "known_error": "In our tests on 28 metals, its plasma frequencies missed the measured ones by 13% in the median and were mostly too high, most of all in the magnets Fe and FeSn, at 1.7 and 2.6 times the measured."}, "notes": ["BoltzTraP2 interpolated the bands from 144 irreducible k-points. The sums over the Fermi surface are at 300 K, without spin–orbit coupling. The plasma frequency is Drude's, unscreened. All electrons are taken to have one mean free path λ, which isn't calculated. Correlations that make electrons heavier are left out."], "values": {"plasma_frequency_eV": 3.43, "rms_fermi_velocity_1e5_m_per_s": 4.56, "resistivity_times_mean_free_path_1e-16_ohm_m2": 19.8, "lowest_plasma_frequency_eV": 1.28, "highest_plasma_frequency_eV": 4.1, "resistivity_times_mean_free_path_along_best_axis_1e-16_ohm_m2": 14.0, "resistivity_times_mean_free_path_along_worst_axis_1e-16_ohm_m2": 116}, "structure": {"cell": {"a": 3.109, "c": 13.662}, "sites": [["Ti", "2g", 0, 0, 0.3282], ["Ti", "2h", "1/3", "2/3", 0.1628], ["Zn", "1a", 0, 0, 0], ["Sn", "1d", "1/3", "2/3", 0.5], ["C", "2i", "2/3", "1/3", 0.2454]], "relaxed_in": "r²SCAN", "starting_structure": "a calculated one from the Open Quantum Materials Database"}, "ground_state": {"method": "r²SCAN", "program": "dft", "energy_above_hull_meV_per_atom": 35, "magnetic_order": "none"}, "notes_on_the_results": {"notes": ["The plasma frequency is 4.10 eV in the ab plane and 1.28 along c, with a root mean square of 3.43. On their own k-mesh, these sums have 0.31 states per eV and atom at the Fermi level.", "The resistivity times λ is 14.0 × 10⁻¹⁶ Ω m² in the ab plane and 116 along c, with a harmonic mean of 19.8."]}, "run_times": {"this_property": ["r²SCAN single point with band energies, 2 runs (8 atoms, 507 k-points): 15 s (bands at 81 k-points) and 20 s (bands at 144 k-points) on 4 vCPUs (AMD EPYC).", "r²SCAN single point with band energies (8 atoms, 507 k-points, bands at 320 k-points): 15 s on 16 vCPUs (AMD EPYC).", "BoltzTraP2, band interpolation and Boltzmann transport, 2 runs (8 atoms, 5 bands): 3 s (81 irreducible k-points) and 3 s (144 irreducible k-points) on 4 vCPUs (AMD EPYC).", "Together these used 6.7 vCPU-minutes."]}}